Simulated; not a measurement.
{"series": "A molecule breaks one of a surface atom's bonds (the proton's relay: H₂O; the surface: Ge(111), with one H on each top Ge atom; the site: 1; the bond: to H; the atom's end groups: H; the atom's bonds to the solid: 3)", "what_changes": "the etchant", "about": "These values are gathered from the members' own records, and the series may have further members that aren't given here. A pair of members is compared in the methods that have both. The methods disagree on it if two put it in opposite orders, each by more than any stated margin, and it's otherwise too close to tell if one is within that margin. Signs are counted likewise. A percentage is null where the mean size is within the margin. Agreement between methods doesn't show that they're right.", "quantities": [{"quantity": "the barrier from the lowest earlier minimum on the surface to the saddle, in eV", "methods_and_checks": ["Plane-wave PAW DFT on slabs in VASP 6.6.1, with no zero-point terms. A learned potential proposed the structures, r²SCAN+rVV10 converged them, and any other method is a single point on those. Where 17 saddles from the same search were set against experiments, mostly for small molecules on silicon and metals, r²SCAN+rVV10's energy from the gas was off by 0.38 eV on average (70% of their mean size), and too low in 16. Against seven measured activation energies of eliminations from silanes, halodisilanes and germanes in the gas, r²SCAN+rVV10 with zero-point terms was off by 0.18 eV on average (8%), and missed our mark on the changes between like reactions (0.28 eV off, or about 100% of their mean size). On those molecules ωB97M-V (7%) and CCSD(T) (5%) met our marks. The highest step of one atom's removal didn't predict the measured activation energies of eight whole etches of Si and SiO₂, and missed our mark. Three of those, all by halogens or their atoms, had a stage for which no path to a stable product was found, and the other five were off by 0.8 eV on average (about 80%). These checks, and any counts of repeated searches, are from calculations in our DFT code, another code. The quickest 26 of 28 steps that were searched afresh in both codes had the same sort of outcome, though in one a search found only a part of the path. Their r²SCAN+rVV10 barriers and other energies differed by a mean 0.018 eV (under 2%), and by at most 0.05 eV but for two reaction energies (0.13 and 0.28 eV), whose searches probably found different products. The other 2 weren't compared. RPBE has no dispersion term, so can put a state that dispersion binds, as it does a large adsorbed molecule, far too high. The methods' agreement is therefore also counted without it. A value “on a cluster” is a hybrid's on the slab, corrected to the named method on a cluster that is cut from it, and so isn't independent of that hybrid's."], "members": [{"member": "HF", "r²SCAN+rVV10": 1.36, "CCSD(T) on a cluster": 1.91, "HSE06-D3(BJ)": 1.59, "rev-vdW-DF2": 1.23, "RPBE": 1.46, "ωB97M-V on a cluster": 1.73}, {"member": "H₂O", "r²SCAN+rVV10": 1.55, "CCSD(T) on a cluster": 2.08, "HSE06-D3(BJ)": 1.72, "rev-vdW-DF2": 1.45, "RPBE": 1.7, "ωB97M-V on a cluster": 1.97}], "agreement": {"margin": 0.03, "all methods but CCSD(T) on a cluster and RPBE and ωB97M-V on a cluster": {"on_each_member's_sign": {"agree": 2, "disagree": 0}, "on_each_pair's_order": {"agree": 1, "disagree": 0}}, "all methods": {"on_each_member's_sign": {"agree": 2, "disagree": 0}, "on_each_pair's_order": {"agree": 1, "disagree": 0}}, "HSE06-D3(BJ) against r²SCAN+rVV10": {"on_each_member's_sign": {"agree": 2, "disagree": 0}, "on_each_pair's_order": {"agree": 1, "disagree": 0}, "mean_difference": 0.2, "mean_absolute_difference_as_percent_of_the_mean_size": 13.7, "mean_absolute_difference_in_changes_between_members_as_percent_of_their_mean_size": 31.6}, "rev-vdW-DF2 against r²SCAN+rVV10": {"on_each_member's_sign": {"agree": 2, "disagree": 0}, "on_each_pair's_order": {"agree": 1, "disagree": 0}, "mean_difference": -0.115, "mean_absolute_difference_as_percent_of_the_mean_size": 7.9, "mean_absolute_difference_in_changes_between_members_as_percent_of_their_mean_size": 15.8}, "CCSD(T) on a cluster against r²SCAN+rVV10": {"on_each_member's_sign": {"agree": 2, "disagree": 0}, "on_each_pair's_order": {"agree": 1, "disagree": 0}, "mean_difference": 0.54, "mean_absolute_difference_as_percent_of_the_mean_size": 37.1, "mean_absolute_difference_in_changes_between_members_as_percent_of_their_mean_size": 10.5}, "RPBE against r²SCAN+rVV10": {"on_each_member's_sign": {"agree": 2, "disagree": 0}, "on_each_pair's_order": {"agree": 1, "disagree": 0}, "mean_difference": 0.125, "mean_absolute_difference_as_percent_of_the_mean_size": 8.6, "mean_absolute_difference_in_changes_between_members_as_percent_of_their_mean_size": 26.3}, "ωB97M-V on a cluster against r²SCAN+rVV10": {"on_each_member's_sign": {"agree": 2, "disagree": 0}, "on_each_pair's_order": {"agree": 1, "disagree": 0}, "mean_difference": 0.395, "mean_absolute_difference_as_percent_of_the_mean_size": 27.1, "mean_absolute_difference_in_changes_between_members_as_percent_of_their_mean_size": 26.3}}}, {"quantity": "the largest rise on the whole way from the reactants to the products, any desorption included, in eV", "methods_and_checks": ["Plane-wave PAW DFT on slabs in VASP 6.6.1, with no zero-point terms. A learned potential proposed the structures, r²SCAN+rVV10 converged them, and any other method is a single point on those. Where 17 saddles from the same search were set against experiments, mostly for small molecules on silicon and metals, r²SCAN+rVV10's energy from the gas was off by 0.38 eV on average (70% of their mean size), and too low in 16. Against seven measured activation energies of eliminations from silanes, halodisilanes and germanes in the gas, r²SCAN+rVV10 with zero-point terms was off by 0.18 eV on average (8%), and missed our mark on the changes between like reactions (0.28 eV off, or about 100% of their mean size). On those molecules ωB97M-V (7%) and CCSD(T) (5%) met our marks. The highest step of one atom's removal didn't predict the measured activation energies of eight whole etches of Si and SiO₂, and missed our mark. Three of those, all by halogens or their atoms, had a stage for which no path to a stable product was found, and the other five were off by 0.8 eV on average (about 80%). These checks, and any counts of repeated searches, are from calculations in our DFT code, another code. The quickest 26 of 28 steps that were searched afresh in both codes had the same sort of outcome, though in one a search found only a part of the path. Their r²SCAN+rVV10 barriers and other energies differed by a mean 0.018 eV (under 2%), and by at most 0.05 eV but for two reaction energies (0.13 and 0.28 eV), whose searches probably found different products. The other 2 weren't compared. RPBE has no dispersion term, so can put a state that dispersion binds, as it does a large adsorbed molecule, far too high. The methods' agreement is therefore also counted without it. A value “on a cluster” is a hybrid's on the slab, corrected to the named method on a cluster that is cut from it, and so isn't independent of that hybrid's."], "members": [{"member": "HF", "r²SCAN+rVV10": 1.36, "CCSD(T) on a cluster": 1.91, "HSE06-D3(BJ)": 1.59, "rev-vdW-DF2": 1.23, "RPBE": 1.46, "ωB97M-V on a cluster": 1.73}, {"member": "H₂O", "r²SCAN+rVV10": 1.55, "CCSD(T) on a cluster": 2.08, "HSE06-D3(BJ)": 1.72, "rev-vdW-DF2": 1.45, "RPBE": 1.73, "ωB97M-V on a cluster": 1.97}], "agreement": {"margin": 0.03, "all methods but CCSD(T) on a cluster and RPBE and ωB97M-V on a cluster": {"on_each_member's_sign": {"agree": 2, "disagree": 0}, "on_each_pair's_order": {"agree": 1, "disagree": 0}}, "all methods": {"on_each_member's_sign": {"agree": 2, "disagree": 0}, "on_each_pair's_order": {"agree": 1, "disagree": 0}}, "HSE06-D3(BJ) against r²SCAN+rVV10": {"on_each_member's_sign": {"agree": 2, "disagree": 0}, "on_each_pair's_order": {"agree": 1, "disagree": 0}, "mean_difference": 0.2, "mean_absolute_difference_as_percent_of_the_mean_size": 13.7, "mean_absolute_difference_in_changes_between_members_as_percent_of_their_mean_size": 31.6}, "rev-vdW-DF2 against r²SCAN+rVV10": {"on_each_member's_sign": {"agree": 2, "disagree": 0}, "on_each_pair's_order": {"agree": 1, "disagree": 0}, "mean_difference": -0.115, "mean_absolute_difference_as_percent_of_the_mean_size": 7.9, "mean_absolute_difference_in_changes_between_members_as_percent_of_their_mean_size": 15.8}, "CCSD(T) on a cluster against r²SCAN+rVV10": {"on_each_member's_sign": {"agree": 2, "disagree": 0}, "on_each_pair's_order": {"agree": 1, "disagree": 0}, "mean_difference": 0.54, "mean_absolute_difference_as_percent_of_the_mean_size": 37.1, "mean_absolute_difference_in_changes_between_members_as_percent_of_their_mean_size": 10.5}, "RPBE against r²SCAN+rVV10": {"on_each_member's_sign": {"agree": 2, "disagree": 0}, "on_each_pair's_order": {"agree": 1, "disagree": 0}, "mean_difference": 0.14, "mean_absolute_difference_as_percent_of_the_mean_size": 9.6, "mean_absolute_difference_in_changes_between_members_as_percent_of_their_mean_size": 42.1}, "ωB97M-V on a cluster against r²SCAN+rVV10": {"on_each_member's_sign": {"agree": 2, "disagree": 0}, "on_each_pair's_order": {"agree": 1, "disagree": 0}, "mean_difference": 0.395, "mean_absolute_difference_as_percent_of_the_mean_size": 27.1, "mean_absolute_difference_in_changes_between_members_as_percent_of_their_mean_size": 26.3}}}, {"quantity": "the saddle's energy from the gas, in eV", "methods_and_checks": ["Plane-wave PAW DFT on slabs in VASP 6.6.1, with no zero-point terms. A learned potential proposed the structures, r²SCAN+rVV10 converged them, and any other method is a single point on those. Where 17 saddles from the same search were set against experiments, mostly for small molecules on silicon and metals, r²SCAN+rVV10's energy from the gas was off by 0.38 eV on average (70% of their mean size), and too low in 16. Against seven measured activation energies of eliminations from silanes, halodisilanes and germanes in the gas, r²SCAN+rVV10 with zero-point terms was off by 0.18 eV on average (8%), and missed our mark on the changes between like reactions (0.28 eV off, or about 100% of their mean size). On those molecules ωB97M-V (7%) and CCSD(T) (5%) met our marks. The highest step of one atom's removal didn't predict the measured activation energies of eight whole etches of Si and SiO₂, and missed our mark. Three of those, all by halogens or their atoms, had a stage for which no path to a stable product was found, and the other five were off by 0.8 eV on average (about 80%). These checks, and any counts of repeated searches, are from calculations in our DFT code, another code. The quickest 26 of 28 steps that were searched afresh in both codes had the same sort of outcome, though in one a search found only a part of the path. Their r²SCAN+rVV10 barriers and other energies differed by a mean 0.018 eV (under 2%), and by at most 0.05 eV but for two reaction energies (0.13 and 0.28 eV), whose searches probably found different products. The other 2 weren't compared. RPBE has no dispersion term, so can put a state that dispersion binds, as it does a large adsorbed molecule, far too high. The methods' agreement is therefore also counted without it. A value “on a cluster” is a hybrid's on the slab, corrected to the named method on a cluster that is cut from it, and so isn't independent of that hybrid's."], "members": [{"member": "HF", "r²SCAN+rVV10": 0.65, "CCSD(T) on a cluster": 1.36, "HSE06-D3(BJ)": 0.95, "rev-vdW-DF2": 0.59, "RPBE": 1.29, "ωB97M-V on a cluster": 1.12}, {"member": "H₂O", "r²SCAN+rVV10": 1.02, "CCSD(T) on a cluster": 1.65, "HSE06-D3(BJ)": 1.24, "rev-vdW-DF2": 0.96, "RPBE": 1.73, "ωB97M-V on a cluster": 1.49}], "agreement": {"margin": 0.03, "all methods but CCSD(T) on a cluster and RPBE and ωB97M-V on a cluster": {"on_each_member's_sign": {"agree": 2, "disagree": 0}, "on_each_pair's_order": {"agree": 1, "disagree": 0}}, "all methods": {"on_each_member's_sign": {"agree": 2, "disagree": 0}, "on_each_pair's_order": {"agree": 1, "disagree": 0}}, "HSE06-D3(BJ) against r²SCAN+rVV10": {"on_each_member's_sign": {"agree": 2, "disagree": 0}, "on_each_pair's_order": {"agree": 1, "disagree": 0}, "mean_difference": 0.26, "mean_absolute_difference_as_percent_of_the_mean_size": 31.1, "mean_absolute_difference_in_changes_between_members_as_percent_of_their_mean_size": 21.6}, "rev-vdW-DF2 against r²SCAN+rVV10": {"on_each_member's_sign": {"agree": 2, "disagree": 0}, "on_each_pair's_order": {"agree": 1, "disagree": 0}, "mean_difference": -0.06, "mean_absolute_difference_as_percent_of_the_mean_size": 7.2, "mean_absolute_difference_in_changes_between_members_as_percent_of_their_mean_size": 0.0}, "CCSD(T) on a cluster against r²SCAN+rVV10": {"on_each_member's_sign": {"agree": 2, "disagree": 0}, "on_each_pair's_order": {"agree": 1, "disagree": 0}, "mean_difference": 0.67, "mean_absolute_difference_as_percent_of_the_mean_size": 80.2, "mean_absolute_difference_in_changes_between_members_as_percent_of_their_mean_size": 21.6}, "RPBE against r²SCAN+rVV10": {"on_each_member's_sign": {"agree": 2, "disagree": 0}, "on_each_pair's_order": {"agree": 1, "disagree": 0}, "mean_difference": 0.675, "mean_absolute_difference_as_percent_of_the_mean_size": 80.8, "mean_absolute_difference_in_changes_between_members_as_percent_of_their_mean_size": 18.9}, "ωB97M-V on a cluster against r²SCAN+rVV10": {"on_each_member's_sign": {"agree": 2, "disagree": 0}, "on_each_pair's_order": {"agree": 1, "disagree": 0}, "mean_difference": 0.47, "mean_absolute_difference_as_percent_of_the_mean_size": 56.3, "mean_absolute_difference_in_changes_between_members_as_percent_of_their_mean_size": 0.0}}}, {"quantity": "the adsorption energy, in eV", "methods_and_checks": ["Plane-wave PAW DFT on slabs in VASP 6.6.1, with no zero-point terms. A learned potential proposed the structures, r²SCAN+rVV10 converged them, and any other method is a single point on those. Where 17 saddles from the same search were set against experiments, mostly for small molecules on silicon and metals, r²SCAN+rVV10's energy from the gas was off by 0.38 eV on average (70% of their mean size), and too low in 16. Against seven measured activation energies of eliminations from silanes, halodisilanes and germanes in the gas, r²SCAN+rVV10 with zero-point terms was off by 0.18 eV on average (8%), and missed our mark on the changes between like reactions (0.28 eV off, or about 100% of their mean size). On those molecules ωB97M-V (7%) and CCSD(T) (5%) met our marks. The highest step of one atom's removal didn't predict the measured activation energies of eight whole etches of Si and SiO₂, and missed our mark. Three of those, all by halogens or their atoms, had a stage for which no path to a stable product was found, and the other five were off by 0.8 eV on average (about 80%). These checks, and any counts of repeated searches, are from calculations in our DFT code, another code. The quickest 26 of 28 steps that were searched afresh in both codes had the same sort of outcome, though in one a search found only a part of the path. Their r²SCAN+rVV10 barriers and other energies differed by a mean 0.018 eV (under 2%), and by at most 0.05 eV but for two reaction energies (0.13 and 0.28 eV), whose searches probably found different products. The other 2 weren't compared. RPBE has no dispersion term, so can put a state that dispersion binds, as it does a large adsorbed molecule, far too high. The methods' agreement is therefore also counted without it. A value “on a cluster” is a hybrid's on the slab, corrected to the named method on a cluster that is cut from it, and so isn't independent of that hybrid's."], "members": [{"member": "HF", "r²SCAN+rVV10": -0.72, "CCSD(T) on a cluster": -0.55, "HSE06-D3(BJ)": -0.63, "rev-vdW-DF2": -0.64, "RPBE": -0.17, "ωB97M-V on a cluster": -0.61}, {"member": "H₂O", "r²SCAN+rVV10": -0.54, "CCSD(T) on a cluster": -0.43, "HSE06-D3(BJ)": -0.48, "rev-vdW-DF2": -0.48, "RPBE": 0.03, "ωB97M-V on a cluster": -0.47}], "agreement": {"margin": 0.03, "all methods but CCSD(T) on a cluster and RPBE and ωB97M-V on a cluster": {"on_each_member's_sign": {"agree": 2, "disagree": 0}, "on_each_pair's_order": {"agree": 1, "disagree": 0}}, "all methods": {"on_each_member's_sign": {"agree": 1, "disagree": 0, "too_close_to_tell": 1}, "on_each_pair's_order": {"agree": 1, "disagree": 0}}, "HSE06-D3(BJ) against r²SCAN+rVV10": {"on_each_member's_sign": {"agree": 2, "disagree": 0}, "on_each_pair's_order": {"agree": 1, "disagree": 0}, "mean_difference": 0.075, "mean_absolute_difference_as_percent_of_the_mean_size": 11.9, "mean_absolute_difference_in_changes_between_members_as_percent_of_their_mean_size": 16.7}, "rev-vdW-DF2 against r²SCAN+rVV10": {"on_each_member's_sign": {"agree": 2, "disagree": 0}, "on_each_pair's_order": {"agree": 1, "disagree": 0}, "mean_difference": 0.07, "mean_absolute_difference_as_percent_of_the_mean_size": 11.1, "mean_absolute_difference_in_changes_between_members_as_percent_of_their_mean_size": 11.1}, "CCSD(T) on a cluster against r²SCAN+rVV10": {"on_each_member's_sign": {"agree": 2, "disagree": 0}, "on_each_pair's_order": {"agree": 1, "disagree": 0}, "mean_difference": 0.14, "mean_absolute_difference_as_percent_of_the_mean_size": 22.2, "mean_absolute_difference_in_changes_between_members_as_percent_of_their_mean_size": 33.3}, "RPBE against r²SCAN+rVV10": {"on_each_member's_sign": {"agree": 1, "disagree": 0, "too_close_to_tell": 1}, "on_each_pair's_order": {"agree": 1, "disagree": 0}, "mean_difference": 0.56, "mean_absolute_difference_as_percent_of_the_mean_size": 88.9, "mean_absolute_difference_in_changes_between_members_as_percent_of_their_mean_size": 11.1}, "ωB97M-V on a cluster against r²SCAN+rVV10": {"on_each_member's_sign": {"agree": 2, "disagree": 0}, "on_each_pair's_order": {"agree": 1, "disagree": 0}, "mean_difference": 0.09, "mean_absolute_difference_as_percent_of_the_mean_size": 14.3, "mean_absolute_difference_in_changes_between_members_as_percent_of_their_mean_size": 22.2}}}, {"quantity": "the reaction energy, in eV", "methods_and_checks": ["Plane-wave PAW DFT on slabs in VASP 6.6.1, with no zero-point terms. A learned potential proposed the structures, r²SCAN+rVV10 converged them, and any other method is a single point on those. Where 17 saddles from the same search were set against experiments, mostly for small molecules on silicon and metals, r²SCAN+rVV10's energy from the gas was off by 0.38 eV on average (70% of their mean size), and too low in 16. Against seven measured activation energies of eliminations from silanes, halodisilanes and germanes in the gas, r²SCAN+rVV10 with zero-point terms was off by 0.18 eV on average (8%), and missed our mark on the changes between like reactions (0.28 eV off, or about 100% of their mean size). On those molecules ωB97M-V (7%) and CCSD(T) (5%) met our marks. The highest step of one atom's removal didn't predict the measured activation energies of eight whole etches of Si and SiO₂, and missed our mark. Three of those, all by halogens or their atoms, had a stage for which no path to a stable product was found, and the other five were off by 0.8 eV on average (about 80%). These checks, and any counts of repeated searches, are from calculations in our DFT code, another code. The quickest 26 of 28 steps that were searched afresh in both codes had the same sort of outcome, though in one a search found only a part of the path. Their r²SCAN+rVV10 barriers and other energies differed by a mean 0.018 eV (under 2%), and by at most 0.05 eV but for two reaction energies (0.13 and 0.28 eV), whose searches probably found different products. The other 2 weren't compared. RPBE has no dispersion term, so can put a state that dispersion binds, as it does a large adsorbed molecule, far too high. The methods' agreement is therefore also counted without it. A value “on a cluster” is a hybrid's on the slab, corrected to the named method on a cluster that is cut from it, and so isn't independent of that hybrid's."], "members": [{"member": "HF", "r²SCAN+rVV10": -0.4, "CCSD(T) on a cluster": -0.24, "HSE06-D3(BJ)": -0.22, "rev-vdW-DF2": -0.42, "RPBE": -0.33, "ωB97M-V on a cluster": -0.31}, {"member": "H₂O", "r²SCAN+rVV10": -0.03, "CCSD(T) on a cluster": 0.07, "HSE06-D3(BJ)": 0.11, "rev-vdW-DF2": -0.07, "RPBE": 0.1, "ωB97M-V on a cluster": 0.06}], "agreement": {"margin": 0.03, "all methods but CCSD(T) on a cluster and RPBE and ωB97M-V on a cluster": {"on_each_member's_sign": {"agree": 1, "disagree": 1}, "on_each_pair's_order": {"agree": 1, "disagree": 0}}, "all methods": {"on_each_member's_sign": {"agree": 1, "disagree": 1}, "on_each_pair's_order": {"agree": 1, "disagree": 0}}, "HSE06-D3(BJ) against r²SCAN+rVV10": {"on_each_member's_sign": {"agree": 1, "disagree": 0, "too_close_to_tell": 1}, "on_each_pair's_order": {"agree": 1, "disagree": 0}, "mean_difference": 0.16, "mean_absolute_difference_as_percent_of_the_mean_size": 74.4, "mean_absolute_difference_in_changes_between_members_as_percent_of_their_mean_size": 10.8}, "rev-vdW-DF2 against r²SCAN+rVV10": {"on_each_member's_sign": {"agree": 1, "disagree": 0, "too_close_to_tell": 1}, "on_each_pair's_order": {"agree": 1, "disagree": 0}, "mean_difference": -0.03, "mean_absolute_difference_as_percent_of_the_mean_size": 14.0, "mean_absolute_difference_in_changes_between_members_as_percent_of_their_mean_size": 5.4}, "CCSD(T) on a cluster against r²SCAN+rVV10": {"on_each_member's_sign": {"agree": 1, "disagree": 0, "too_close_to_tell": 1}, "on_each_pair's_order": {"agree": 1, "disagree": 0}, "mean_difference": 0.13, "mean_absolute_difference_as_percent_of_the_mean_size": 60.5, "mean_absolute_difference_in_changes_between_members_as_percent_of_their_mean_size": 16.2}, "RPBE against r²SCAN+rVV10": {"on_each_member's_sign": {"agree": 1, "disagree": 0, "too_close_to_tell": 1}, "on_each_pair's_order": {"agree": 1, "disagree": 0}, "mean_difference": 0.1, "mean_absolute_difference_as_percent_of_the_mean_size": 46.5, "mean_absolute_difference_in_changes_between_members_as_percent_of_their_mean_size": 16.2}, "ωB97M-V on a cluster against r²SCAN+rVV10": {"on_each_member's_sign": {"agree": 1, "disagree": 0, "too_close_to_tell": 1}, "on_each_pair's_order": {"agree": 1, "disagree": 0}, "mean_difference": 0.09, "mean_absolute_difference_as_percent_of_the_mean_size": 41.9, "mean_absolute_difference_in_changes_between_members_as_percent_of_their_mean_size": 0.0}}}]}